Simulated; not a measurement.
{"formula": "Sr3Mn2RhO9", "space_group": "P-3m1", "property": "plasma frequency and Fermi velocity", "method": {"name": "r²SCAN+U (U = 1.7 eV on Mn)", "program": "The DFT code and BoltzTraP2 26.3.1", "known_error": "In our tests on 28 metals, its plasma frequencies missed the measured ones by 13% in the median and were mostly too high, most of all in the magnets Fe and FeSn, at 1.7 and 2.6 times the measured."}, "notes": ["BoltzTraP2 interpolated the bands from 131 irreducible k-points. The sums over the Fermi surface are at 300 K, without spin–orbit coupling. The plasma frequency is Drude's, unscreened. All electrons are taken to have one mean free path λ, which isn't calculated. Correlations that make electrons heavier are left out.", "These figures depend on the U, and this method can leave a real Mott insulator metallic.", "These are the figures of the magnetic order that is given, and can change much with that order.", "The remaining notes are on the crystal's structure and ground state.", "r²SCAN+U can choose the wrong magnetic order, or give one to a crystal that really has none."], "caution": "The crystal's structure or ground state is in some doubt; see the notes after the results.", "structure": {"cell": {"a": 5.45, "c": 6.689}, "sites": [["Sr", "1a", 0, 0, 0], ["Sr", "2d", "1/3", "2/3", 0.3311], ["Mn", "2d", "1/3", "2/3", 0.8385], ["Rh", "1b", 0, 0, 0.5], ["O", "3e", 0.5, 0, 0], ["O", "6i", 0.1699, 0.8301, 0.6702]], "relaxed_in": "r²SCAN+U (U = 1.7 eV on Mn)", "starting_structure": "a calculated one from the Alexandria database"}, "values": {"plasma_frequency_eV": 3.17, "rms_fermi_velocity_1e5_m_per_s": 4.23, "resistivity_times_mean_free_path_1e-16_ohm_m2": 23.5, "lowest_plasma_frequency_eV": 2.77, "highest_plasma_frequency_eV": 3.36, "resistivity_times_mean_free_path_along_best_axis_1e-16_ohm_m2": 19.6, "resistivity_times_mean_free_path_along_worst_axis_1e-16_ohm_m2": 39.0, "spin_polarisation_of_current_percent": 37}, "ground_state": {"method": "r²SCAN+U", "program": "dft", "energy_above_hull_meV_per_atom": 56, "magnetic_order": "ferromagnetic"}, "notes_on_the_results": {"notes": ["The plasma frequency is 3.36 eV in the ab plane and 2.77 along c, with a root mean square of 3.17.", "The resistivity times λ is 19.6 × 10⁻¹⁶ Ω m² in the ab plane and 39.0 along c, with a harmonic mean of 23.5.", "The mean plasma frequency is 2.63 eV for the majority spin and 1.77 eV for the minority spin, which add in squares. In these sums the two spins have 0.07 and 0.18 states per eV and atom, with root-mean-square velocities of 6.55 and 2.80 × 10⁵ m/s. With one relaxation time, the current's spin polarisation is 37%, in favour of the majority spin.", "The remaining notes are on the crystal's structure and ground state.", "The crystal comes out as a metal with its U, which suits insulators: a U favours moments, and an order of charges or orbitals that would open a gap can be missed.", "The ground state leaves out spin–orbit coupling, which is strong on Rh, and can change or remove the moments, and with them the order and any gap."]}, "run_times": {"this_property": ["r²SCAN+U single point with band energies, 3 runs (15 atoms, 486 k-points, spin-polarised): from 23 s (bands at 60 k-points) to 37 s (bands at 320 k-points) on 16 vCPUs (AMD EPYC), summing to 85 s.", "BoltzTraP2, band interpolation and Boltzmann transport, 2 runs (15 atoms): 8 s (8 bands, 60 irreducible k-points) and 8 s (9 bands, 131 irreducible k-points) on 4 vCPUs (Intel Xeon).", "Together these used 24 vCPU-minutes."]}}